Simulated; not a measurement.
{"formula": "FeNi3", "space_group": "Pm-3m", "property": "barrier to an atom's migration", "of": {"atom": "Ni", "mechanism": "vacancy", "path": "the easiest"}, "method": {"name": "r²SCAN in a supercell, on paths from nudged elastic bands in the learned potential PET-OMat", "program": "The DFT code, with UPET 0.3.1 and ASE 3.30 for the paths", "known_error": "For vacancies in eight pure metals in our tests, plain r²SCAN missed measured barriers by 0.12 eV on average."}, "notes": ["The barrier is the least energy, above the lowest form of one isolated vacancy, at which the hops that were found join into an endless path. The energy to make the vacancy, its binding to other defects, and zero-point motion are left out.", "The supercell has 64 atoms and repeats every 9.9 Å, with the crystal's lattice held. The vacancy is neutral, since the crystal is a metal.", "The potential's own values and the size corrections come from structures that the learned potential PET-OMat relaxed and DFT didn't. The potential was trained on PBE.", "Each energy has its own size correction, for the strain between the defect and its periodic copies, which the potential finds in a cell of 256 atoms.", "For such a defect a potential can be much farther from DFT than for a simple ion in a salt. PET-OMat takes no spins as input, and learned mostly from parallel ones.", "Fixed settings of the search for hops, unless a run says otherwise: BFGS relaxes the defect's forms to 0.015 eV/Å or for 150 steps, whichever comes first. A band starts with 5 to 9 images between its ends, and has springs of 1 eV/Å² and the improved tangent. FIRE moves it to 0.3 eV/Å or for 25 steps, and then, with its top image climbing and looser limits for the others, to 0.04 eV/Å or for 80 steps. A band that passes a resting place is split there. A top image that hasn't settled is then moved on its own, by BFGS. A hop is given up if its ends relax to other places, if over 0.12 eV/Å is left on its top image, or if an atom jumps over 2.2 Å between images. In a larger cell BFGS relaxes each form and saddle to 0.01 eV/Å or for 110 steps, with a saddle kept from moving along its band. Any band still running 120 minutes into the search is stopped, and so is any relaxation at 180 minutes.", "Fixed settings of DFT's correction of a hop: it takes up to 10 quasi-Newton steps, which start from the potential's force constants and move no atom over 0.2 Å. They end once the next is predicted to change the energy by under 0.02 eV, or 0.06 after the last that is allowed, and that change is added. A saddle whose first forces reach 0.15 eV/Å (rms) is also tested by a step off it.", "The remaining notes are on the crystal's structure and ground state.", "r²SCAN can give a metal moments that are too large, or that the real one lacks, and can choose the wrong order."], "caution": "Some of these results are doubtful; see the notes after them.", "values": {"barrier_eV": 1.37, "path_crosses_the_crystal": "in all three directions", "hops_calculated_in_DFT": [{"between": "two Ni sites", "length_Å": 2.48, "direction": "along ⟨110⟩", "saddle_above_the_lowest_form_eV": 1.37}], "neighbours_of_the_moving_atom": {"at_the_limiting_saddle": "4 Ni at 2.28 to 2.66 Å and 2 Fe at 2.30 Å", "nearest_other_atom_there": "Ni at 2.73 Å", "nearest_Ni_there_had_they_not_moved": "2.11 to 2.72 Å", "nearest_Ni_when_it_is_on_its_lattice_site": "8 at 2.48 Å"}, "size_correction_in_the_barrier_eV": 0.04, "by_the_learned_potential_alone": {"barrier_eV": 1.23, "energies_along_the_limiting_hop_without_size_correction_eV": [0.0, 0.32, 0.92, 1.18, 0.91, 0.32, 0.0], "limiting_hop_bows_by_Å": 0.0}}, "structure": {"cell": {"a": 3.514}, "sites": [["Fe", "1a", 0, 0, 0], ["Ni", "3c", 0, 0.5, 0.5]], "relaxed_in": "r²SCAN", "starting_structure": "a measured one from the Crystallography Open Database"}, "ground_state": {"method": "r²SCAN", "program": "dft", "energy_above_hull_meV_per_atom": 0, "magnetic_order": "ferromagnetic"}, "notes_on_the_results": {"notes": ["For the vacancy, DFT's energy is that of a structure which the potential relaxed and DFT didn't, since DFT's forces on it were already small. Only hops between Ni's own sites were tried, though in an alloy a path through another element's may be lower.", "The supercell's net moment is 83.9 μB with the vacancy at rest, and 83.8 at the saddle, where the moving Ni has 0.9. Each was started from one pattern of spins, and other states of the spins or orbitals, which weren't searched, could shift the barrier.", "On the potential's vacancy and saddle, r²SCAN found forces of 0.07 eV/Å (rms). Relaxing the saddle in r²SCAN moved atoms by up to 0.06 Å. That took 1 step for the saddle.", "In the supercell the potential has 1.18 eV for the saddle that limits its own easiest path, and on the same structures, with no atom moved, a second potential, MACE-MPA-0, has 1.32 eV.", "The search follows a limited number of forms and hops, and can miss a lower path. Of 3 candidate hops, 1 was followed to a saddle."]}, "run_times": {"this_property": ["The learned potential PET-OMat, relaxations and nudged elastic bands for a vacancy's hops (63 atoms, at least 1 path, minima and saddles relaxed again with 255 atoms): 71 s on 16 vCPUs (Intel Xeon).", "The learned potential PET-OMat, finite-difference Hessian to precondition DFT's steps, 2 runs (63 atoms): 26 to 42 s each on 4 vCPUs.", "r²SCAN single point, 3 runs (63 atoms, 5×5×5 k-mesh, spin-polarised): 13 to 56 min each on 16 vCPUs (AMD EPYC), summing to 2.0 h.", "Together these used 32 vCPU-hours."]}}